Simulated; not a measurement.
{"formula": "Au5Ga2Al2", "space_group": "P-1", "property": "orbital make-up of the electronic states", "method": {"name": "r²SCAN, with Löwdin's projections of the states", "program": "our DFT code", "known_error": "In our tests on 61 crystals, our DFT code and VASP agreed within 0.05 eV on a centre and 1 point on a share nine times in ten, but another choice of orbitals often changes a share by 10 to 60% of itself, and typically moves a centre by 0.1 eV, or by 0.3 for an early metal's d and 0.7 for a metal's p."}, "notes": ["Our DFT code projects the states on free atoms' orbitals, made orthogonal by Löwdin's method, and our own script averages over energy, so counts and shares are approximate.", "A shell's centre is the mean energy of the middle 80% of its filled states, over all its element's atoms, and its marks are the means around their 10% and 90% points. Its count includes its share of the bonds, so a formally empty shell has one too.", "Energies are from the Fermi level, and states are counted down to −12 eV, or −17 for Ga 4s, Ga 4p and Al 3p. A shell may have gaps between its marks, so its centre is a mean and needn't be a level. Weight in a distant band can pull a mark far out, and the centre too.", "Densities of states are of both spins, and are converged to about 5%, except beside narrow peaks and in dips. Those at the Fermi level are averaged over about 0.1 eV, so beside a steep edge they take in its tail.", "The rest of the states lies in shells that aren't named, such as most elements' outer s, or in no orbital, as between the atoms. Most metals' empty p shells aren't projected on, so their neighbours' counts and shares take in part of that weight.", "These states are calculated without spin–orbit coupling, which would split Au 5d."], "values": {"filled_shells": {"Au 5d": {"electrons_per_atom": 9.6, "centre_eV": -5.23, "lower_mark_eV": -6.8, "upper_mark_eV": -3.5}, "Ga 4s": {"electrons_per_atom": 1.3, "centre_eV": -6.54, "lower_mark_eV": -9.8, "upper_mark_eV": -1.2}, "Ga 4p": {"electrons_per_atom": 2.3, "centre_eV": -4.14, "lower_mark_eV": -8.1, "upper_mark_eV": -0.7}, "Al 3p": {"electrons_per_atom": 2.3, "centre_eV": -4.56, "lower_mark_eV": -8.8, "upper_mark_eV": -0.8}}, "states_at_the_fermi_level_per_eV_per_atom": 0.25, "mean_states_per_eV_per_atom_in_ranges_from_the_fermi_level": {"−1.5 to 0 eV": 0.3, "−0.3 to 0 eV": 0.26, "0 to 0.3 eV": 0.25, "0 to 1.5 eV": 0.26}, "shares_at_the_fermi_level_percent": {"Ga 4p": 27, "Al 3p": 21, "Au 5d": 17, "Ga 4s": 8, "the rest": 28}, "states_at_the_fermi_level_per_eV_per_atom_of_its_element": {"Au 5d": 0.075, "Ga 4s": 0.087, "Ga 4p": 0.3, "Al 3p": 0.23}}, "structure": {"cell": {"a": 4.492, "b": 5.162, "c": 7.11, "alpha": 79.41, "beta": 77.56, "gamma": 85.32}, "sites": [["Au", "1a", 0, 0, 0], ["Au", "2i", 0.3071, 0.7794, 0.5465], ["Au", "2i", 0.4933, 0.6693, 0.1419], ["Ga", "2i", 0.2577, 0.2061, 0.2363], ["Al", "2i", 0.0956, 0.3013, 0.6551]], "relaxed_in": "r²SCAN", "starting_structure": "a calculated one from the Alexandria database"}, "ground_state": {"method": "r²SCAN", "program": "our DFT code", "energy_above_hull_meV_per_atom": 67, "magnetic_order": "none"}, "notes_on_the_results": {"notes": ["Within 1.5 eV of the Fermi level the density of states, per eV and atom and averaged over about 0.1 eV, is highest (0.36) at the lower end of that range. Within 1.5 eV of the Fermi level it is lowest (0.23) at +0.35 eV."]}, "run_times": {"this_property": ["Our DFT code, r²SCAN single point with density of states (9 atoms, 280 k-points, 1,950-point k-mesh for the density of states): 62 s on 16 vCPUs (Intel Xeon)."]}}